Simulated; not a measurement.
{"formula": "Ta4Co2N", "space_group": "Fd-3m", "property": "relaxed structure and formation energy", "method": {"name": "r²SCAN", "program": "dft", "known_error": "On magnetic metals in our tests, it missed measured formation enthalpies by 0.08 eV per atom and volumes by 2% on average. Its competing phases and elements may have used one too. Put on one zero, their energies agreed within 0.13 meV per atom in nine of ten, but about one magnetic run in fifty ended in another state."}, "notes": ["A learned potential took the relaxation's first steps, and DFT finished it. No distortion of lower symmetry was looked for, except any that an order of spins or orbitals brings, so the crystal may be unstable against one.", "The values with spin–orbit coupling rest on a further run, with no atom moved and the spins started along c. All the others leave it out.", "The hull is built from a list of measured and predicted phases of these elements, in the same method. Most of those were relaxed by a learned potential and then loosely by DFT, which in a few left the potential's cell as it was.", "In our tests the cohesive energies of 22 transition metals missed by 0.4 eV per atom on average, and a compound carries its elements' errors in proportion.", "The states at the Fermi level are averaged over about 0.1 eV.", "A label such as Ta1 counts that element's sites, in the structure's order.", "The formation energy is relative to bcc Ta, ferromagnetic fcc Co (lower in r²SCAN than its usual form) and N₂ molecules.", "Our list of phases has no other structure of this formula, so none was compared.", "r²SCAN can give a metal moments that are too large, or that the real one lacks, and can choose the wrong order."], "structure": {"origin_choice": 2, "cell": {"a": 11.552}, "sites": [["Ta", "16c", 0, 0, 0], ["Ta", "48f", 0.4376, 0.125, 0.125], ["Co", "32e", 0.208, 0.208, 0.208], ["N", "16d", 0.5, 0.5, 0.5]], "relaxed_in": "r²SCAN", "before_relaxation": {"source": "a calculated one from the Materials Project", "space_group": "Fd-3m", "origin_choice": 2, "cell": {"a": 11.587}, "sites": [["Ta", "16c", 0, 0, 0], ["Ta", "48f", 0.4377, 0.125, 0.125], ["Co", "32e", 0.2054, 0.2054, 0.2054], ["N", "16d", 0.5, 0.5, 0.5]]}}, "values": {"formation_energy_eV_per_atom": -0.595, "energy_above_hull_meV_per_atom": 0, "cohesive_energy_eV_per_atom": 7.18, "band_gap_eV": 0.0, "states_at_fermi_level_per_eV_per_atom": 0.49, "unenhanced_sommerfeld_coefficient_mJ_per_K2_per_mol_of_atoms": 1.15, "density_g_per_cm3": 14.75, "volume_Å3_per_atom": 13.76, "magnetic_order": "ferromagnetic", "kind_of_order_is_decided_in_this_method": true, "net_moment_μB_per_formula_unit": 2.98, "formation_energy_with_spin_orbit_eV_per_atom": -0.602, "band_gap_with_spin_orbit_eV": 0.0, "states_at_fermi_level_with_spin_orbit_per_eV_per_atom": 0.5, "dimensions_of_bonding": 3, "is_polar": false, "nearest_neighbours_Å": {"Ta–N": 2.17, "Ta–Co": 2.5}, "neighbours": {"Ta1": "6 Co at 2.50 Å and 6 Ta at 2.98 Å [icosahedron]", "Ta2": "2 N at 2.17 Å (141° apart), 4 Co (2 at 2.74 and 2 at 2.98 Å) and 10 Ta (2 at 2.98 and 8 at 3.06 Å)", "Co": "9 Ta (3 at 2.50, 3 at 2.74 and 3 at 2.98 Å) and 3 Co at 2.71 Å [icosahedron]", "N": "6 Ta at 2.17 Å [NTa₆ octahedron]"}, "lowest_mixture_of_other_formulas": [{"formula": "TaCo", "space_group": "Pm-3m", "share_of_atoms": 0.571, "formation_energy_eV_per_atom": -0.207, "structure_is_from": "the Materials Project"}, {"formula": "Ta2N", "space_group": "P-31m", "share_of_atoms": 0.429, "formation_energy_eV_per_atom": -1.035, "structure_is_from": "the Materials Project"}], "energy_above_that_mixture_meV_per_atom": -33}, "notes_on_the_results": {"notes": ["The relaxed crystal is itself among the listed phases, one from the Materials Project, and the Materials Project or the COD lists a sample in its space group."]}, "run_times": {"relaxation_and_ground_state": ["The learned potential PET-OMat, first guess at the structure, which DFT may not use (28 atoms): 10 s on 4 vCPUs (AMD EPYC).", "r²SCAN single point, 2 runs (28 atoms): 18 s (5×5×5 k-mesh, light settings) and 25 s (3×3×3 k-mesh, spin-polarised) on 4 vCPUs (AMD EPYC).", "r²SCAN single point, 13 runs (spin-polarised): from 9 s (28 atoms, 128 k-points, light settings) to 3.3 min (112 atoms, 32 k-points, light settings) on 16 vCPUs (AMD EPYC), summing to 12 min.", "r²SCAN relaxation, 2 runs (spin-polarised): 22 s (28 atoms, 5×5×5 k-mesh, 5 steps) and 2.6 min (56 atoms, 64 k-points, 8 steps) on 16 vCPUs (AMD EPYC).", "r²SCAN single point with band energies (28 atoms, 6×6×6 k-mesh, bands at 29 k-points, spin-polarised): 32 s on 16 vCPUs (AMD EPYC).", "r²SCAN single point with density of states (28 atoms, 4×4×4 k-mesh, 8×8×8 k-mesh for the density of states, spin-polarised): 20 s on 16 vCPUs (AMD EPYC).", "r²SCAN+SOC single point with density of states (28 atoms, 4×4×4 k-mesh, 8×8×8 k-mesh for the density of states): 14 min on 16 vCPUs (AMD EPYC).", "Together these used 8.0 vCPU-hours."]}}